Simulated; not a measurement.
{"formula": "Cu2NiS4", "space_group": "Imma", "property": "relaxed structure and formation energy", "method": {"name": "r²SCAN", "program": "dft", "known_error": "On compounds other than oxides and halides in our tests, it missed measured formation enthalpies by 0.06 eV per atom and volumes by 1.6% on average. Its competing phases and elements may have used any of our builds. Put on one zero, their energies agreed within 0.13 meV per atom in nine of ten, but about one magnetic run in fifty ended in another state."}, "notes": ["A learned potential took the relaxation's first steps, and DFT finished it. No distortion of lower symmetry was looked for, except any that an order of spins or orbitals brings, so the crystal may be unstable against one.", "The hull is built from a list of measured and predicted phases of these elements, in the same method. Most of those were relaxed by a learned potential and then loosely by DFT, which in a few left the potential's cell as it was.", "In our tests the cohesive energies of 22 transition metals missed by 0.4 eV per atom on average, and a compound carries its elements' errors in proportion.", "The states at the Fermi level are averaged over about 0.1 eV.", "A label such as Cu1 counts that element's sites, in the structure's order.", "The formation energy is relative to fcc Cu, ferromagnetic fcc Ni and orthorhombic S₈.", "Our list of phases has no other structure of this formula, so none was compared."], "values": {"formation_energy_eV_per_atom": -0.262, "energy_above_hull_meV_per_atom": 89, "cohesive_energy_eV_per_atom": 3.73, "band_gap_eV": 0.0, "states_at_fermi_level_per_eV_per_atom": 0.6, "unenhanced_sommerfeld_coefficient_mJ_per_K2_per_mol_of_atoms": 1.43, "density_g_per_cm3": 4.66, "volume_Å3_per_atom": 15.97, "magnetic_order": "none", "dimensions_of_bonding": 3, "is_polar": false, "nearest_neighbours_Å": {"Cu–S": 2.23, "Ni–S": 2.28}, "neighbours": {"Cu1": "6 S (4 at 2.31 and 2 at 2.48 Å) [CuS₆ octahedron, angles 83 to 97°]", "Cu2": "4 S (2 at 2.23 and 2 at 2.26 Å) [CuS₄ tetrahedron]", "Ni": "6 S at 2.28 Å [NiS₆ octahedron, angles 85 to 95°]", "S1": "3 Cu (1 at 2.23 and 2 at 2.31 Å) and 1 Ni at 2.28 Å", "S2": "2 Cu at 2.26 and 2.48 Å and 2 Ni at 2.28 Å"}, "shortest_distances_of_other_pairs_Å": {"Cu–Cu": 3.34, "Ni–Ni": 3.37, "Cu–Ni": 3.43}, "lowest_mixture_of_other_formulas": [{"formula": "CuS", "space_group": "R-3m", "share_of_atoms": 0.571, "formation_energy_eV_per_atom": -0.293, "structure_is_from": "our own calculations"}, {"formula": "NiS2", "space_group": "Pa-3", "share_of_atoms": 0.429, "formation_energy_eV_per_atom": -0.429, "structure_is_from": "the Materials Project"}], "energy_above_that_mixture_meV_per_atom": 89}, "structure": {"cell": {"a": 6.685, "b": 6.74, "c": 9.928}, "sites": [["Cu", "4c", 0.25, 0.25, 0.25], ["Cu", "4e", 0, 0.25, 0.6369], ["Ni", "4a", 0, 0, 0], ["S", "8h", 0, 0.0161, 0.2294], ["S", "8i", 0.2299, 0.25, 0.0008]], "relaxed_in": "r²SCAN", "before_relaxation": {"source": "a calculated one from the Alexandria database", "space_group": "Imma", "cell": {"a": 6.747, "b": 6.835, "c": 9.883}, "sites": [["Cu", "4c", 0.25, 0.25, 0.25], ["Cu", "4e", 0, 0.25, 0.6337], ["Ni", "4a", 0, 0, 0], ["S", "8h", 0, 0.0157, 0.2308], ["S", "8i", 0.2276, 0.25, 0.0029]]}}, "notes_on_the_results": {"notes": ["Through its 6 S, Cu1 shares edges with 2 Cu and 4 Ni, and corners with 6 Cu (Cu–S–Cu 120 to 124°). Through its 4 S, Cu2 shares corners with 6 Cu (Cu–S–Cu 120 to 124°) and 6 Ni. Through its 6 S, Ni shares edges with 4 Cu and 2 Ni, and corners with 6 Cu.", "The CuS in the mixture lies 8 meV per atom below a measured form, which is in space group P6_3/mmc (COD 9009723).", "No lower state came from starting with parallel or opposed spins. The first, coarse run had moments, which died in the relaxation."]}, "run_times": {"relaxation_and_ground_state": ["The learned potential PET-OMat, first guess at the structure, which DFT may not use (14 atoms): 10 s on 4 vCPUs (Intel Xeon).", "r²SCAN single point, 6 runs (14 atoms): from 15 s (144 k-points, light settings) to 36 s (144 k-points, spin-polarised, light settings) on 4 vCPUs (Intel Xeon), summing to 2.4 min.", "r²SCAN single point, 6 runs: from 18 s (14 atoms, 432 k-points) to 66 s (28 atoms, 72 k-points, spin-polarised, light settings) on 16 vCPUs, summing to 4.3 min.", "r²SCAN relaxation, 2 runs (14 atoms, 200 k-points, spin-polarised, 6 steps): 33 to 34 s each on 16 vCPUs (Intel Xeon).", "r²SCAN single point with band energies (14 atoms, 200 k-points, bands at 176 k-points): 15 s on 16 vCPUs (AMD EPYC).", "Together these used 1.7 vCPU-hours."]}}